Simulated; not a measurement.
{"formula": "K4Al3Si3O12Cl", "space_group": "P-43n", "property": "orbital make-up of the electronic states", "method": {"name": "r²SCAN, with Löwdin's projections of the states", "program": "our DFT code", "known_error": "In our tests on 61 crystals, our DFT code and VASP agreed within 0.05 eV on a centre and 1 point on a share nine times in ten, but another choice of orbitals often changes a share by 10 to 60% of itself, and typically moves a centre by 0.1 eV, or by 0.3 for an early metal's d and 0.7 for a metal's p."}, "notes": ["Our DFT code projects the states on free atoms' orbitals, made orthogonal by Löwdin's method, and our own script averages over energy, so counts and shares are approximate.", "A shell's centre is the mean energy of the middle 80% of its filled states, over all its element's atoms, and its marks are the means around their 10% and 90% points. Its count includes its share of the bonds, so a formally empty shell has one too.", "What a shell has below the lowest energy that is counted, as in the 2s bands of N, O and F, is left out, so its count can be short.", "Energies are from the valence-band top, and states are counted down to −12 eV, or −17 for K 3p. A shell may have gaps between its marks, so its centre is a mean and needn't be a level. Weight in a distant band can pull a mark far out, and the centre too.", "The shares of the highest filled and the lowest empty state are means over any states that are degenerate with them. Those within 0.3 eV can differ, since a flatter band nearby can outweigh that state.", "The remaining notes are on the crystal's structure and ground state.", "The gap in r²SCAN is typically 20 to 30% too narrow, by our tests."], "caution": "Some of these results are doubtful; see the notes after them.", "values": {"filled_shells": {"K 3p": {"electrons_per_atom": 6.0, "centre_eV": -10.98, "lower_mark_eV": -11.0, "upper_mark_eV": -10.9}, "Al 3p": {"electrons_per_atom": 0.7, "centre_eV": -3.42, "lower_mark_eV": -6.0, "upper_mark_eV": -1.1}, "Si 3p": {"electrons_per_atom": 0.9, "centre_eV": -3.86, "lower_mark_eV": -5.3, "upper_mark_eV": -1.7}, "O 2p": {"electrons_per_atom": 5.3, "centre_eV": -2.25, "lower_mark_eV": -5.5, "upper_mark_eV": -0.4}, "Cl 3p": {"electrons_per_atom": 5.8, "centre_eV": -0.4, "lower_mark_eV": -0.4, "upper_mark_eV": -0.4}}, "shares_within_0.3_eV_of_the_valence_band_top_percent": {"O 2p": 96, "Cl 3p": 2, "the rest": 1}, "shares_within_0.3_eV_of_the_conduction_band_bottom_percent": {"O 2p": 1, "Al 3p": 1, "the rest": 97}, "shares_of_the_highest_filled_state_percent": {"O 2p": 98, "the rest": 2}, "shares_of_the_lowest_empty_state_percent": {"the rest": 100}}, "structure": {"cell": {"a": 9.283}, "sites": [["K", "8e", 0.1878, 0.1878, 0.1878], ["Al", "6c", 0.25, 0.5, 0], ["Si", "6d", 0.25, 0, 0.5], ["O", "24i", 0.0207, 0.3557, 0.6536], ["Cl", "2a", 0, 0, 0]], "relaxed_in": "r²SCAN", "starting_structure": "a calculated one from the Materials Project"}, "ground_state": {"method": "r²SCAN", "program": "our DFT code", "energy_above_hull_meV_per_atom": 3, "magnetic_order": "none"}, "notes_on_the_results": {"notes": ["The highest energy at which K 3p holds most of the states is −10.78 eV, and the next band begins 3.05 eV above that.", "The rest of the states lies in shells that aren't named, such as most elements' outer s, or in no orbital, as between the atoms. At the conduction-band bottom it is so large that the named shells are a poor description. Most metals' empty p shells aren't projected on, so their neighbours' counts and shares take in part of that weight."]}, "run_times": {"this_property": ["Our DFT code, r²SCAN single point with density of states (46 atoms, 3×3×3 k-mesh, 6×6×6 k-mesh for the density of states): 66 s on 16 vCPUs (AMD EPYC)."]}}